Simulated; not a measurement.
{"formula": "CaZnOS", "space_group": "P6_3mc", "property": "spin–orbit splittings at the band edges", "method": {"name": "r²SCAN with spin–orbit coupling", "program": "dft", "known_error": "In our tests on 11 semiconductors with no atom heavier than tellurium, r²SCAN's split-off energies were typically 5% under the measured ones (in Carrier and Wei, arXiv:cond-mat/0403409), while its gaps are usually too narrow, and its spin splittings have had only one test against measurement (Sakano et al., arXiv:1205.3005)."}, "notes": ["The bands, and so the gap, were made self-consistent with spin–orbit coupling, with no atom moved.", "The remaining notes are on the crystal's structure and ground state.", "The gap in r²SCAN is typically 20 to 30% too narrow, by our tests."], "structure": {"cell": {"a": 3.75, "c": 11.332}, "sites": [["Ca", "2b", "1/3", "2/3", 0], ["Zn", "2a", 0, 0, 0.229], ["O", "2a", 0, 0, 0.0616], ["S", "2b", "1/3", "2/3", 0.3107]], "relaxed_in": "r²SCAN", "starting_structure": "a calculated one from the Materials Project"}, "values": {"r²SCAN_gap_without_the_coupling_eV": 3.39, "r²SCAN_gap_with_the_coupling_eV": 3.37, "valence_top_at": "Γ", "conduction_bottom_at": "Γ", "valence_spin_splitting_meV": 0, "valence_spin_splitting_coefficient_α_eV_Å": "under 0.05", "conduction_spin_splitting_meV": 0, "conduction_spin_splitting_coefficient_α_eV_Å": "under 0.05"}, "measured": ["Measured: band gap 4.27 eV (powder, diffuse reflectance).", "Measured: band gap 3.7 eV (hexagonal)."], "ground_state": {"method": "r²SCAN", "program": "dft", "energy_above_hull_meV_per_atom": 5, "magnetic_order": "none"}, "notes_on_the_results": {"notes": ["Without the coupling, neither edge is a threefold level that lies clear of the other bands, so no split-off energy is given.", "Spins at the valence edge: the band's two branches lie within 1 meV of each other. Near Γ they have no splitting that is linear in k, or one with a coefficient under 0.05 eV Å.", "Spins at the conduction edge: the band's two branches lie within 1 meV of each other. Near Γ they have no splitting that is linear in k, or one with a coefficient under 0.05 eV Å."]}, "run_times": {"this_property": ["r²SCAN+SOC single point with band energies (8 atoms, 72 k-points, with a search for the band edges): 25 s on 16 vCPUs (Intel Xeon)."]}}